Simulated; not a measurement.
{"formula": "Fe2GaAl", "space_group": "P4/mmm", "property": "magnetic ground state among collinear orders", "method": {"name": "r²SCAN", "program": "dft", "known_error": "On metals of V to Ni other than oxides and halides in our tests, it told rightly whether a magnet has a net moment or is an antiferromagnet in 82 of 96, made strong magnets' net moments 14% too large on average, and gave moments to 13 of 22 that have no magnetic order. Its competing phases and elements may have used one too. Put on one zero, their energies agreed within 0.13 meV per atom in nine of ten, but about one magnetic run in fifty ended in another state."}, "notes": ["The moments are spins alone, and a site's is that within a sphere whose radius is about 0.4 of its atom's shortest bond.", "r²SCAN can give a metal moments that are too large, or that the real one lacks, and can choose the wrong order."], "caution": "Some of these results are doubtful; see the notes after them.", "structure": {"cell": {"a": 3.69, "c": 3.754}, "sites": [["Fe", "2e", 0, 0.5, 0.5], ["Ga", "1a", 0, 0, 0], ["Al", "1c", 0.5, 0.5, 0]], "relaxed_in": "r²SCAN", "starting_structure": "a calculated one from the Alexandria database"}, "values": {"magnetic_order": "antiferromagnetic", "kind_of_order_is_decided_in_this_method": true, "net_moment_μB_per_formula_unit": 0.0, "site_moments_μB": {"Fe": [2.53, -2.53]}, "list_of_orders": [{"order": "the ground state's order (spins opposed in none of the Fe–Fe pairs at 2.62 Å, none at 3.71 Å and all at 3.76 Å)", "energy_meV_per_magnetic_atom": -125}, {"order": "parallel spins", "energy_meV_per_magnetic_atom": 0}, {"order": "spins opposed in half of the Fe–Fe pairs at 2.62 Å, all at 3.71 Å and all at 3.76 Å", "energy_meV_per_magnetic_atom": 35}, {"order": "spins opposed in half of the Fe–Fe pairs at 2.62 Å, half at 3.71 Å and all at 3.76 Å", "energy_meV_per_magnetic_atom": 71}, {"order": "spins opposed in all of the Fe–Fe pairs at 2.62 Å, none at 3.71 Å and none at 3.76 Å", "energy_meV_per_magnetic_atom": 91}]}, "ground_state": {"method": "r²SCAN", "program": "dft", "energy_above_hull_meV_per_atom": 0}, "notes_on_the_results": {"notes": ["By their coarse meshes of k-points, the list's energies can be several meV off.", "The crystal's relaxation moved far from the starting structure.", "Spins are parallel out to 3.69 Å, and opposed in all of the Fe–Fe pairs at 3.75 Å and in all at 4.57 Å. The spins form alternating (001) layers, 3.8 Å apart.", "This is the lowest state found from 15 collinear starts. The list's distances and energies, per Fe, are from rougher runs with fewer k-points, on the structure relaxed from parallel spins. With the two compared states relaxed and with the full k-points, this state lies 128 meV per Fe below parallel spins. The list leaves out further states, from +97 up."]}}